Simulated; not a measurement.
{"formula": "BaMoO3(SeO3)", "space_group": "P2_1/c", "property": "dielectric response", "method": {"name": "r²SCAN perturbation theory, at 0 K", "program": "dft", "known_error": "In our tests against measurements, in r²SCAN, electronic permittivities under 5, in transition metals' compounds, were typically 10% off (4 crystals), and static ones under 20 were 4% off (85, mostly measured at room temperature)."}, "notes": ["The indices and the reflectance, at normal incidence, hold well below the gap and above the vibrations, and the polarisability is by Clausius and Mossotti's relation. A single permittivity is a mean over directions, and the single index and the reflectance follow from the mean electronic permittivity. The principal indices are listed lowest first, and the birefringence is their spread.", "Tensors have x along a and y in the plane of a and b, and a Born tensor is that of the atom at its site's listed position, with a row for each direction of the field. An element's sites are numbered in the structure's order.", "The listed frequencies are harmonic, at Γ and transverse, with each degenerate set given once. Stability away from Γ wasn't calculated.", "The remaining notes are on the crystal's structure and ground state.", "In a wide-gap oxide of Ti, V, Nb, Ta, Mo or W, the gap in r²SCAN is typically 0 to 15% below the measured edge of absorption, by our tests."], "values": {"static_permittivity": 12.8, "electronic_permittivity": 3.75, "ionic_permittivity": 9.05, "refractive_index": 1.94, "principal_refractive_indices": [1.831, 1.98, 1.99], "birefringence": 0.159, "reflectance_below_the_gap": 0.102, "electronic_polarisability_Å3_per_formula_unit": 15.3, "static_permittivity_tensor": [[10.4, 0, 0], [0, 14.5, 0], [0, 0, 13.5]], "electronic_permittivity_tensor": [[3.35, 0, -0.02], [0, 3.96, 0], [-0.02, 0, 3.92]], "born_charges_e": [{"site": "Ba", "mean": 2.97, "tensor": [[2.89, 0, 0.03], [-0.05, 3.11, 0.2], [0.02, 0.16, 2.91]]}, {"site": "Mo", "mean": 5.08, "tensor": [[4.1, 0.34, -0.47], [0.73, 5.54, -0.06], [0.04, 0.4, 5.59]]}, {"site": "Se", "mean": 2.94, "tensor": [[1.71, 0.27, 0.23], [-0.11, 3.45, -0.08], [-0.24, -0.22, 3.65]]}, {"site": "O1", "mean": -1.94, "tensor": [[-2.12, 0.57, -0.06], [1.19, -2.19, 0.63], [-0.21, 0.53, -1.52]]}, {"site": "O2", "mean": -1.98, "tensor": [[-1.23, -0.39, -0.1], [0.17, -3.22, 0.66], [-0.37, 1.01, -1.49]]}, {"site": "O3", "mean": -1.9, "tensor": [[-1.0, 0.16, -0.29], [0.11, -0.9, 0.15], [0.42, 0.14, -3.79]]}, {"site": "O4", "mean": -1.73, "tensor": [[-0.91, -0.35, 0.07], [-0.01, -3.22, 0.42], [-0.02, 0.43, -1.06]]}, {"site": "O5", "mean": -1.7, "tensor": [[-0.97, -0.02, 0.06], [-0.14, -1.04, -0.11], [-0.1, -0.1, -3.09]]}, {"site": "O6", "mean": -1.73, "tensor": [[-2.47, 0.9, 0.52], [1.04, -1.53, -0.42], [0.46, -0.39, -1.2]]}], "infrared_active_frequencies_cm-1": [60, 74, 81, 82, 83, 87, 91, 98, 103, 103, 128, 131, 133, 145, 156, 175, 175, 186, 197, 212, 231, 247, 259, 277, 285, 304, 326, 344, 348, 359, 363, 379, 381, 399, 409, 433, 465, 513, 528, 650, 668, 739, 741, 796, 800, 818, 828, 836, 880, 910, 914], "permittivity_that_each_adds": [0.01, 0.15, 0.3, 0.5, 1.39, 0.94, 0.11, 0.8, 0.27, 0.82, 0.09, 0.33, 0.15, 0.08, 0.15, 0.05, 0.28, 0.28, 0.04, 0.01, 0.01, 0.02, 0.12, 0.1, 0.31, 0.0, 0.04, 0.1, 0.06, 0.05, 0.01, 0.0, 0.06, 0.12, 0.01, 0.0, 0.05, 0.0, 0.14, 0.34, 0.33, 0.0, 0.07, 0.18, 0.01, 0.12, 0.01, 0.01, 0.04, 0.01, 0.0], "other_optical_frequencies_cm-1": [57, 58, 59, 70, 72, 81, 83, 92, 95, 106, 114, 117, 124, 125, 134, 141, 147, 152, 177, 180, 198, 201, 226, 238, 252, 257, 264, 278, 331, 334, 353, 360, 362, 379, 388, 391, 405, 422, 440, 464, 513, 527, 650, 697, 698, 743, 799, 807, 820, 833, 837, 852, 910, 910], "highest_polar_longitudinal_frequency_cm-1": 919}, "structure": {"cell": {"a": 6.274, "b": 10.217, "c": 8.399, "beta": 95.21}, "sites": [["Ba", "4e", 0.2335, 0.1906, 0.0124], ["Mo", "4e", 0.2731, 0.5793, 0.2319], ["Se", "4e", 0.2084, 0.6025, 0.8243], ["O", "4e", 0.0611, 0.0173, 0.2254], ["O", "4e", 0.0834, 0.7388, 0.7409], ["O", "4e", 0.1058, 0.6137, 0.0043], ["O", "4e", 0.3114, 0.088, 0.6982], ["O", "4e", 0.3163, 0.5894, 0.4414], ["O", "4e", 0.4927, 0.153, 0.3258]], "relaxed_in": "r²SCAN", "starting_structure": "a calculated one from the Materials Project"}, "ground_state": {"method": "r²SCAN", "program": "dft", "energy_above_hull_meV_per_atom": 0, "magnetic_order": "none"}, "notes_on_the_results": {"notes": ["Of the 9.05 that the ions add to the mean permittivity, 1.39 comes from the vibration at 83 cm⁻¹ (kinetic energy 57% Ba, 20% O, 12% Se and 10% Mo), 0.94 from that at 87 cm⁻¹ (50% Ba, 31% Se and 18% O) and 0.82 from that at 103 cm⁻¹ (42% O, 29% Ba and 19% Mo). The lowest vibration that adds 0.1 or more is at 74 cm⁻¹ (34% O, 28% Ba, 23% Mo and 15% Se), and adds 0.15. The polar vibrations' mean frequency, weighted by what each adds and taken over inverse squares, is 110 cm⁻¹.", "The lowest optical vibration's kinetic energy is 74% Ba, 11% Mo and 11% O, and the highest one's 92% O.", "The structure's symmetry forbids piezoelectricity."]}, "run_times": {"this_property": ["r²SCAN DFPT Γ-point phonons, permittivity and Born charges with their ground state (36 atoms, 24 k-points, further k-points of its own for the field's response): 2.3 min on 16 vCPUs (AMD EPYC)."]}}